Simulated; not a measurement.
{"formula": "Mn3Ni", "space_group": "P6_3/mmc", "property": "surface energy and work function", "of": {"face": "(1 0 -1 0)", "termination": "2 Mn, with MnNi at 0.63 Å beneath it as cut"}, "method": {"name": "r²SCAN on a slab", "program": "dft", "known_error": "In our r²SCAN tests on four faces of Fe and Ni, work functions were 0.25 to 1.0 eV too low, and Fe's mean surface energy matched measurement; other magnets' are untested."}, "notes": ["The slab was started in the crystal's magnetic order, and no other was tried at the face.", "The surface stress is rough: in our test on one face of a metal, it went from 0.8 to 1.9 N/m with the mesh and the thickness.", "The moments are sizes, for each element's outermost atoms, however deep those lie. Each is within a sphere whose radius is about 0.4 of its atom's shortest bond, so a change in that bond at the face changes the value by that alone.", "The cut breaks 35.0 Mn–Mn (2.70 to 2.74 Å) and 17.5 Mn–Ni (2.65 Å) bonds per nm², for the two new faces together.", "The slab is bare and stoichiometric. A learned potential (PET-OMat) chose its cut and starting positions, from which r²SCAN relaxed it. A reconstruction may have been missed, and no other thickness was tried.", "The remaining notes are on the crystal's structure and ground state.", "r²SCAN can give a metal moments that are too large, or that the real one lacks, and can choose the wrong order.", "r²SCAN's large moments on Mn made several metals' volumes over 5% too large in our tests."], "caution": "The crystal's structure or ground state is in some doubt; see the notes after the results.", "values": {"surface_energy_J_per_m2": 1.73, "work_function_eV": 4.31, "tensile_surface_stress_averaged_over_directions_N_per_m": 0.2, "outer_atoms_move_out_from_slab_middle_A": {"Mn": -0.05}, "moment_within_spheres_of_topmost_atoms_μB": {"Mn": 3.8, "Ni": 0.36}, "their_moment_within_spheres_in_the_crystal_μB": {"Mn": 3.5, "Ni": 0.32}}, "structure": {"cell": {"a": 5.273, "c": 4.309}, "sites": [["Mn", "6h", 0.8291, 0.6582, 0.25], ["Ni", "2c", "1/3", "2/3", 0.25]], "relaxed_in": "r²SCAN", "starting_structure": "a calculated one from the Open Quantum Materials Database", "slab": {"atoms": 24, "thickness_A": 13.6, "surface_cell": {"a": 4.31, "b": 5.31, "gamma": 90.0}}}, "ground_state": {"method": "r²SCAN", "program": "dft", "energy_above_hull_meV_per_atom": 22, "magnetic_order": "ferrimagnetic"}, "notes_on_the_results": {"notes": ["Another cut of this face gives 1.92 J/m².", "The remaining notes are on the crystal's structure and ground state.", "Another structure of this formula, one built by analogy with a form of Mn₃Fe, in space group P4/mmm, lies 15 meV per atom below the crystal.", "A non-collinear magnetic order, of which none was calculated, is likely to be lower.", "In its magnetic order, a distortion strains the crystal by up to 0.7% and shifts atoms by up to 0.07 Å, which is averaged out in the structure that is given."]}, "run_times": {"this_property": ["The learned potential PET-OMat, first guess at the structure, which DFT may not use (8 atoms): 14 s on 4 vCPUs (AMD EPYC).", "The learned potential PET-OMat, screening and relaxations of candidate slabs, 3 runs (at most 96 atoms): from 47 s (1 face) to 2.5 min (12 faces) on 16 vCPUs (AMD EPYC), summing to 4.2 min.", "r²SCAN relaxation in a fixed cell, 4 runs (spin-polarised, cell with vacuum): from 54 s (24 atoms, 63 k-points, 7 steps) to 3.1 min (32 atoms, 49 k-points, 6 steps) on 16 vCPUs (AMD EPYC), summing to 6.3 min.", "r²SCAN single point, 7 runs (spin-polarised): from 25 s (8 atoms, 1,936 k-points) to 2.3 min (32 atoms, 121 k-points, cell with vacuum) on 16 vCPUs (AMD EPYC), summing to 6.8 min.", "Together these used 4.6 vCPU-hours.", "These runs were for 4 cuts of its faces together."]}}